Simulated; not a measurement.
{"formula": "Cu3NbSe2S2", "space_group": "Cmm2", "property": "effective masses", "method": {"name": "r²SCAN without spin–orbit coupling or phonons, as the bare bands' conductivity masses, averaged over each edge's carriers at 300 K", "program": "The DFT code and BoltzTraP2 26.3.1", "known_error": "In our tests against HSE06 with spin–orbit coupling, r²SCAN's mean masses were 8% off for the electrons of 12 semiconductors and 13% off for the holes of nine, which were mostly too light."}, "notes": ["A carrier's mass is the harmonic mean over directions.", "The distance to the next band is the least at one k-point, among the states within 0.1 eV of the edge.", "Coordinates of k are in the reciprocal axes of the conventional cell.", "The remaining notes are on the crystal's structure and ground state.", "r²SCAN puts Cu's and Ag's filled d levels too high, so such a compound's gap is typically 0.6 to 1.1 eV too narrow, and can close."], "values": {"electron_mass_mₑ": 1.2, "electron_masses_by_direction_mₑ": {"along a": 1.0, "along b": 1.3, "along c": 1.3}, "electron_density_of_states_mass_mₑ": 2.0, "effective_density_of_conduction_states_at_300_K_per_cm3": 7.4e+19, "conduction_bottom_at": "zone-boundary point k = (0, 0, 0.5)", "distance_to_the_next_conduction_band_eV": 0.5, "hole_mass_mₑ": 0.9, "hole_masses_by_direction_mₑ": {"along a": 0.85, "along b": 0.91, "along c": 0.95}, "hole_density_of_states_mass_mₑ": 1.2, "effective_density_of_valence_states_at_300_K_per_cm3": 3.3e+19, "valence_top_at": "zone-boundary point k = (0, 1, 0.5)", "distance_to_the_next_valence_band_eV": 0.0}, "structure": {"cell": {"a": 7.763, "b": 8.004, "c": 5.568}, "sites": [["Cu", "2a", 0, 0, 0], ["Cu", "4c", 0.25, 0.25, 0.4815], ["Nb", "2a", 0, 0, 0.4952], ["Se", "4d", 0.2585, 0, 0.7445], ["S", "4e", 0, 0.2344, 0.2519]], "relaxed_in": "r²SCAN", "starting_structure": "a calculated one from the Materials Project"}, "ground_state": {"method": "r²SCAN", "program": "dft", "energy_above_hull_meV_per_atom": 0, "magnetic_order": "none"}, "run_times": {"this_property": ["r²SCAN single point with band energies, 2 runs (8 atoms, 48 k-points): 12 s (bands at 29 k-points) and 21 s (bands at 63 k-points) on 4 vCPUs (AMD EPYC).", "r²SCAN single point with band energies, 4 runs (8 atoms, 48 k-points): from 14 s (bands at 320 k-points) to 25 s (bands at 294 k-points) on 16 vCPUs (AMD EPYC), summing to 78 s.", "BoltzTraP2, band interpolation and Boltzmann transport (8 atoms, 6 bands, 601 irreducible k-points): 20 s on 4 vCPUs (AMD EPYC).", "Together these used 24 vCPU-minutes."]}}